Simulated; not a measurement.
{"step": "Ru(acac)2(CO)2* → Ru(acac)(CO)2* + acac*", "abbreviations": {"acac": "acetylacetonate, C5H7O2"}, "face": "CsCl-type RuSi(110)", "about": "Part of a network of reactions for the thermal atomic layer deposition of RuSi on itself. The slab was cut from the crystal at rev-vdW-DF2's lattice (a = 2.931 Å), and is 6.3 Å thick, with its lowest 50% of atoms held and Ru and Si outermost. In rev-vdW-DF2 it had the lowest surface energy of 8 endings of 5 low-index faces that aren't polar, each in its smallest cell, at chemical potentials midway between those of the film's equilibria with its two neighbouring solids. In rev-vdW-DF2's tests of this slab with Cl, CO and an adatom, a finer k-mesh than the energies' moved an energy of adsorption by up to 0.03 eV (1.5%), a wider cell (where the site was the same) by 0.02 eV (1.1%), and more held layers by 0.04 eV (2.2%), where the percentages are of those energies' mean size. The film is taken to be this form of the crystal, though it may grow in another, or be amorphous.", "method": "Plane-wave PAW DFT in our DFT code. rev-vdW-DF2 made the structures and vibrations, from starts that learned potentials proposed, and r²SCAN+rVV10, optB88-vdW and RPBE are single points on those structures. optB88-vdW is close kin to rev-vdW-DF2, so their agreement shows little, and RPBE has no dispersion, so it binds large fragments too weakly. A star marks what is adsorbed. Each fragment is alone in its cell on a clean face, where a film that grows is crowded and rough. Energies are electronic, with no zero-point energy unless they say so. The slab is Ru56Si56, with its lowest 56 atoms held, in a cell of 1.70 nm² by 27.5 Å, with a dipole correction. Its k-mesh is 2×2 shifted for structures and 3×3 for energies, which are extrapolated from a Gaussian smearing of 0.2 eV. Each energy had a search for lower electronic states. rev-vdW-DF2's also tested for a magnet, and the other methods have spin only where it found one. Wavenumbers are with the slab held still, so by the reduced mass the stretch of a bond to one of its atoms is too low, by up to about half where that atom is much the lighter. Reactants and products are each at their lowest found, and apart, from runs that aren't among those timed here. For a metal complex that any cycle doses, a whole silane, H2, O2, O3 and N2O, that is only among the forms in which it lands from the gas. Free molecules and solids were relaxed in rev-vdW-DF2 too, in cells and meshes of their own, and each method has one cutoff for them and the slab. Atoms count as bonded within 1.22 times the sum of their covalent radii plus 0.1 Å, and hollows of different stacking aren't told apart.", "search": "The learned potential PET-MAD began 32 scans, and refined the lowest, which it also tried at 24 other places. Another learned potential climbed from 32 copies of the lowest tops. DFT tried 3 of the lowest paths, and a lower one may exist. Moves between sites and conformers are taken to be faster than the step. One calculator jumped between all these structures, which is the likely cause of any warning on its trajectory's energy.", "known_errors": ["Against 15 barriers of small molecules on Ru, Rh, Ir and NiAl, derived from measurements (three are those of functionals that match molecular beams, one of them RPBE), the mean absolute error was 0.41 eV (46% of the mean size) in rev-vdW-DF2, 0.50 (55%) in r²SCAN+rVV10, 0.35 (39%) in optB88-vdW and 0.16 (18%) in RPBE. On average rev-vdW-DF2 put the 7 from the gas 0.56 eV (77%) too low, the 5 splittings on the surface 0.29 eV (31%) too low and the 3 recombinations 0.28 eV (22%) too high. In rev-vdW-DF2, 29 differences between them of over 0.2 eV (0.87 on average) were 58% off, and 86% had the right sign. So rev-vdW-DF2 missed our pass mark (0.2 eV and 25%, with differences under 50% off and 85% right in sign). RPBE met it. Trends between faces are barely tested. No measured case had a halogen, a precursor or a large ligand, or was on Mo or a silicide.", "In all 26 whole reactions that were checked against tabulated enthalpies (of metal halides, carbonyls and RuO₄), all four methods put the way from the gaseous precursor to the film too far uphill, by a mean 1.6 to 1.9 eV a molecule (47% to 57% of the mean size). Their spread doesn't show this error, and how it's shared among the steps is unknown.", "A random 162 steps were searched again on PET-MAD alone, about three times as hard and from another seed. In rev-vdW-DF2 its top was over 0.1 eV lower (about 14% of a typical barrier) in 24, and that much higher in 11. Only 10 of the lower ones were converged saddles that lead to the products, and those were at most 0.5 eV lower.", "As a test of the program alone, VASP made r²SCAN+rVV10 single points on the same structures for 1099 steps of smaller fragments without spin. Its barriers differed from our DFT code's by a mean 0.004 eV (0.6% of their mean size), and by at most 0.03."], "outcome": "The top is a saddle that was converged on DFT's forces, with a negative curvature along its mode. DFT relaxations from its two sides gave the structures before and after it. Those could stop at 0.05 eV/Å, so either may be a shelf and no true minimum. It's the highest point of a path of several stages, not all of which DFT followed. The reactants are still whole on both sides of this saddle, so it only changes how they're bound. ", "top_above_the_reactants_eV": {"rev-vdW-DF2": 0.88, "r²SCAN+rVV10": 0.71, "optB88-vdW": 0.87, "RPBE": 0.87, "range": "0.17 eV, 20% of their mean size (0.17 eV without RPBE)"}, "top_above_the_free_molecule_eV": {"rev-vdW-DF2": -0.2, "r²SCAN+rVV10": -0.56, "optB88-vdW": -0.25, "RPBE": 2.72, "range": "3.28 eV, 352% of their mean size (0.36 eV without RPBE)", "signs": "differ, but only by RPBE's"}, "reaction_energy_eV": {"rev-vdW-DF2": -1.58, "r²SCAN+rVV10": -1.62, "optB88-vdW": -1.49, "RPBE": -1.36, "range": "0.26 eV, 17% of their mean size (0.13 eV without RPBE)", "signs": "agree"}, "rates": {"about": "By transition-state theory, at kT/h over the highest in free energy of the top and the two sides, with no tunnelling, diffusion or count of equivalent paths. Where two fragments meet, a constant is per site, and is to be multiplied by both coverages. The adsorbate's atoms vibrate harmonically on a rigid slab, with imaginary modes and those under 50 cm⁻¹ raised to that, which understates the entropy of what is loosely bound.", "°C": [200, 300, 400], "forward": {"rev-vdW-DF2_zero_point_change_to_the_top_eV": -0.08, "rev-vdW-DF2_prefactor_over_the_top_at_300_°C_per_s": "4.3e+13", "log10_rate_constant_per_s": {"rev-vdW-DF2": [5.0, 6.6, 7.7], "r²SCAN+rVV10": [6.9, 8.1, 9.0], "optB88-vdW": [5.1, 6.7, 7.8], "RPBE": [5.2, 6.7, 7.8], "range": [1.9, 1.5, 1.3], "range_without_RPBE": [1.9, 1.5, 1.3]}}, "backward": {"rev-vdW-DF2_zero_point_change_to_the_top_eV": -0.02, "rev-vdW-DF2_prefactor_over_the_top_at_300_°C_per_s": "1.5e+13", "log10_rate_constant_per_s": {"rev-vdW-DF2": [-12.8, -8.3, -5.1], "r²SCAN+rVV10": [-11.4, -7.1, -4.1], "optB88-vdW": [-11.7, -7.4, -4.3], "RPBE": [-10.3, -6.2, -3.3], "range": [2.5, 2.1, 1.8], "range_without_RPBE": [1.4, 1.2, 1.0]}}, "from_the_gas": {"about": "Of an ideal gas that is trapped at every collision, and then either leaves or takes this step, on 15 sites a nm².", "collisions_per_site_and_s_at_10_Pa": [4300.0, 3900.0, 3600.0], "log10_chance_per_collision": {"rev-vdW-DF2": [-5.6, -6.0, -6.3], "r²SCAN+rVV10": [-1.9, -2.9, -3.6], "optB88-vdW": [-5.1, -5.6, -5.9], "RPBE": [-36.8, -31.7, -28.2], "range": [34.9, 28.8, 24.6], "range_without_RPBE": [3.7, 3.1, 2.7]}}}, "in_rev-vdW-DF2": {"apart": {"Ru(acac)2(CO)2*": "Ru to 1 Ru; C to 1 Ru (×3); O to 1 Si; O to 1 Ru", "Ru(acac)(CO)2*": "Ru to 2 Ru and 1 Si; C to 1 Ru (×3)", "acac*": "O to 1 Ru; C to 1 Ru (×2); O to 1 Si"}, "along_the_path": {"before": {"eV_against_the_top_on_the_structures_mesh": -0.69, "parting_Ru1–O21_Å": 2.13, "bonded": "Ru to 1 Ru; C to 1 Ru (×3); O to 1 Si; O to 1 Ru"}, "top": {"eV_against_the_top_on_the_structures_mesh": 0.0, "parting_Ru1–O21_Å": 2.15, "bonded": "Ru to 1 Ru; O to 1 Ru (×2); C to 1 Ru (×3); O to 1 Si"}, "after": {"eV_against_the_top_on_the_structures_mesh": -1.02, "parting_Ru1–O21_Å": 2.23, "bonded": "Ru to 1 Ru; O to 1 Ru; C to 1 Ru (×2); O to 1 Si (×2)"}}, "at_the_top": {"bonds_to_the_slab_Å": {"Ru1–Ru(s)": [2.85], "O7–Ru(s)": [2.34], "C20–Ru(s)": [2.24], "O21–Si(s)": [1.79], "C22–Ru(s)": [2.27], "C30–Ru(s)": [2.03], "O31–Ru(s)": [2.33]}, "own_bonds_Å": {"C2–C6": 1.5, "Ru1–O7": 2.33, "C6–O7": 1.29, "C6–C8": 1.41, "C8–C10": 1.41, "C10–C11": 1.51, "Ru1–O15": 2.07, "C10–O15": 1.28, "C16–C20": 1.51, "Ru1–O21": 2.15, "C20–O21": 1.42, "C20–C22": 1.42, "C22–C24": 1.47, "C24–C25": 1.51, "C24–O29": 1.24, "Ru1–C30": 1.95, "C30–O31": 1.22, "Ru1–C32": 1.84, "C32–O33": 1.16}, "bader_charge_e": -1.15, "bader_charges_e": {"Ru1": 1.1, "C2": -0.0, "C6": 0.72, "O7": -1.1, "C8": -0.05, "C10": 0.76, "C11": 0.02, "O15": -1.09, "C16": 0.02, "C20": 0.37, "O21": -1.29, "C22": -0.12, "C24": 0.91, "C25": -0.01, "O29": -1.09, "C30": 0.64, "O31": -1.11, "C32": 0.93, "O33": -1.12}, "work_function_eV": {"clean": 5.13, "with_it": 4.22}, "d_band_centre_of_the_bonded_atoms_when_clean_eV": -1.32, "moment_of_the_cell_μB": 0.87, "largest_move_of_a_slab_atom_Å": 0.33, "wavenumbers_cm-1": "80i 37 53 64 67 69 77 80 89 96 103 112 120 124 151 155 175 177 182 188 211 217 236 258 264 271 288 296 342 402 406 420 426 431 447 483 492 512 531 532 557 563 585 592 632 654 657 778 794 840 893 911 935 951 983 988 993 999 1003 1012 1012 1088 1165 1199 1236 1257 1306 1328 1347 1350 1358 1385 1394 1397 1409 1416 1418 1421 1428 1436 1505 1519 1573 1589 1965 2742 2844 2927 2928 2956 2959 2987 3011 3018 3027 3037 3049 3055 3111", "structure_Å": "Ru1 0.00 0.00 2.78; C2 4.28 1.65 2.95; H3 4.36 2.39 2.12; H4 4.77 0.73 2.61; H5 4.82 2.05 3.82; C6 2.83 1.39 3.25; O7 2.10 0.90 2.30; C8 2.39 1.69 4.55; H9 3.15 2.10 5.21; C10 1.10 1.60 5.09; C11 0.85 2.14 6.48; H12 -0.01 2.82 6.45; H13 0.58 1.30 7.15; H14 1.72 2.66 6.89; O15 0.07 1.10 4.53; C16 -0.96 4.12 2.70; H17 -0.10 4.54 2.15; H18 -0.58 3.85 3.71; H19 -1.73 4.89 2.80; C20 -1.50 2.86 2.08; O21 -0.47 1.90 1.90; C22 -2.82 2.45 2.36; H23 -3.49 3.26 2.67; C24 -3.21 1.18 3.00; C25 -4.66 1.05 3.41; H26 -5.33 1.55 2.70; H27 -4.93 -0.01 3.50; H28 -4.78 1.53 4.40; O29 -2.42 0.28 3.33; C30 -1.04 -1.35 1.82; O31 -1.91 -2.15 2.08; C32 0.74 -1.48 3.58; O33 1.24 -2.39 4.09; Ru(s) -0.20 -0.80 0.05; Ru(s) 2.23 0.94 -0.04; Ru(s) -2.61 2.79 0.13; Si(s) -0.12 1.82 0.14; Ru(s) -2.57 -2.43 -0.13"}}, "notes": ["Ru(acac)2(CO)2* is taken as it lands from the gas, with no full bond from its Ru to the slab. A form with one may be much lower, and may be the one in which it lands on another face.", "Whatever has over nine atoms other than H is in a wider cell than the rest. Each energy is taken against its own cell's clean slab.", "In RPBE the reactant lies above the free molecule at this structure, so that method's rates here mean little."], "run_times": ["a search for a fragment's poses with the learned potential PET-MAD (145 atoms): 1,781 s on 16 vCPUs (Intel Xeon).", "a search for a step's saddles with the learned potential PET-MAD (145 atoms): 2,934 s on 16 vCPUs (AMD EPYC).", "rev-vdW-DF2 search for a saddle and its ends in our DFT code, with the learned potential PET-MAD choosing the steps (145 atoms): 21,874 s on 16 vCPUs (AMD EPYC).", "rev-vdW-DF2 relaxation of a slab in our DFT code (112 atoms): 51 s on 16 vCPUs (AMD EPYC).", "rev-vdW-DF2 single point on a slab in our DFT code, with a search for lower electronic states, 2 runs (112 atoms): 35 to 478 s each on 16 vCPUs (AMD EPYC).", "r²SCAN+rVV10 single point on a slab in our DFT code, with a search for lower electronic states (112 atoms): 280 s on 16 vCPUs (AMD EPYC).", "optB88-vdW single point on a slab in our DFT code, with a search for lower electronic states (112 atoms): 97 s on 16 vCPUs (AMD EPYC).", "RPBE single point on a slab in our DFT code, with a search for lower electronic states (112 atoms): 56 s on 16 vCPUs (AMD EPYC).", "searches for saddles and their ends with a learned potential, and not DFT (145 atoms): 14 s on one shared H100.", "rev-vdW-DF2 single point on a slab in our DFT code, with a search for lower electronic states (145 atoms): 1,190 s on 32 vCPUs (Intel Xeon).", "r²SCAN+rVV10 single point on a slab in our DFT code, with a search for lower electronic states (145 atoms): 640 s on 32 vCPUs (AMD EPYC).", "optB88-vdW single point on a slab in our DFT code, with a search for lower electronic states (145 atoms): 545 s on 32 vCPUs (Intel Xeon).", "RPBE single point on a slab in our DFT code, with a search for lower electronic states (145 atoms): 387 s on 32 vCPUs (Intel Xeon).", "rev-vdW-DF2 force constants of an adsorbate by finite differences in our DFT code, 6 runs (145 atoms): 1,749 to 5,571 s each on 16 vCPUs (AMD EPYC, Intel Xeon)."]}